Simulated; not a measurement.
{"formula": "LaNi2P2", "space_group": "I4/mmm", "property": "vacancy", "of": {"defect": "Ni vacancy", "charge": 0}, "method": {"name": "r²SCAN supercell, relaxed in a fixed cell", "program": "dft", "known_error": "In 25 pure metals the vacancy's energy was 0.3 eV from the measured one on average and up to 1.1 eV off; no alloy or metallic compound was checked, and of magnetic compounds only two oxides, whose O vacancies were 0.3 and 0.9 eV too high."}, "notes": ["It is in a supercell of 60 atoms that repeats every 10.5 Å.", "In the compound the chemical potential of Ni is at most its element's, and wherever it is lower, the vacancy costs less by as much."], "caution": "The crystal's structure or ground state is in some doubt; see the notes after the results.", "structure": {"cell": {"a": 3.902, "c": 10.529}, "sites": [["La", "2a", 0, 0, 0], ["Ni", "4d", 0, 0.5, 0.25], ["P", "4e", 0, 0, 0.3559]], "relaxed_in": "r²SCAN", "starting_structure": "a measured one from the Crystallography Open Database"}, "values": {"formation_energy_with_its_atom_put_in_its_element_eV": 1.08, "the_same_with_no_atom_moved_eV": 1.16, "element_as": "ferromagnetic fcc Ni (space group Fm-3m)", "change_of_net_moment_muB": 0.0}, "ground_state": {"method": "r²SCAN", "program": "dft", "energy_above_hull_meV_per_atom": 14, "magnetic_order": "none"}, "notes_on_the_results": {"notes": ["Relaxing moves the nearest atoms: 4 P by 0.05 Å inwards.", "A learned potential (PET-OMat) gave DFT its first guess, and found no other low minimum by pushing the atoms around this vacancy.", "The remaining notes are on the crystal's structure and ground state.", "Its cell's c ends 9% longer than in the measured structure from which it began, which is beyond the usual error."]}, "run_times": {"this_property": ["The learned potential PET-OMat, relaxations of a supercell with a vacancy (59 atoms, 1 defect position): 21 s on 16 vCPUs (AMD EPYC).", "r²SCAN relaxation in a fixed cell, 2 runs (16 k-points, 4 steps): 15 s (60 atoms) and 32 s (59 atoms) on 16 vCPUs.", "r²SCAN single point, 4 runs (59 atoms): from 12 s (16 k-points) to 77 s (16 k-points, spin-polarised) on 16 vCPUs, summing to 3.4 min.", "r²SCAN single point, 2 runs (5 atoms): 7 s (192 k-points) and 12 s (1,728 k-points) on 4 vCPUs (Intel Xeon).", "Together these used 73 vCPU-minutes.", "Its runs, timed or not, include those on the perfect crystal, but not any shared ones behind its element's energy."]}}